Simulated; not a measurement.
{"formula": "CsKP", "space_group": "P-3m1", "property": "magnetic ground state among collinear orders", "method": {"name": "r²SCAN+rVV10", "program": "dft", "known_error": "On metals with no moment on V to Ni or in an f shell in our tests, it told rightly whether a magnet has a net moment or is an antiferromagnet in 4 of 7, gave moments to 7 of 18 that have no magnetic order, and made weak magnets' moments several times too large. Its competing phases and elements may have used any of our builds. Put on one zero, their energies agreed within 0.13 meV per atom in nine of ten, but about one magnetic run in fifty ended in another state."}, "notes": ["The moments are spins alone, and a site's is that within a sphere whose radius is about 0.4 of its atom's shortest bond."], "caution": "Some of these results are doubtful; see the notes after them.", "structure": {"cell": {"a": 5.363, "c": 11.595}, "sites": [["Cs", "2d", "1/3", "2/3", 0.2153], ["K", "2d", "1/3", "2/3", 0.5311], ["P", "2c", 0, 0, 0.4032]], "relaxed_in": "r²SCAN+rVV10", "starting_structure": "a calculated one from the Alexandria database"}, "values": {"magnetic_order": "ferromagnetic", "kind_of_order_is_decided_in_this_method": false, "net_moment_μB_per_formula_unit": 0.07, "magnetisation_T": 0.005, "site_moments_μB": {"P": 0.06}, "spin_polarisation_at_fermi_level_percent": -73, "list_of_orders": [{"order": "parallel spins", "energy_meV_per_magnetic_atom": 0}, {"order": "no moments", "energy_meV_per_magnetic_atom": 3.0}]}, "ground_state": {"method": "r²SCAN+rVV10", "program": "dft", "energy_above_hull_meV_per_atom": 70}, "notes_on_the_results": {"notes": ["By their coarse meshes of k-points, the list's energies can be several meV off.", "The polarisation is averaged over about 0.1 eV, and is negative since it favours the minority spin.", "The crystal's relaxation began in space group C2/m with 6 atoms in the primitive cell, and ended within 0.03 Å of the higher symmetry of space group P-3m1.", "The magnetic order is undecided, since the lowest states are too close to rank with confidence. The values are for one of them. DFT often gives a metal weak moments that the real one lacks, so this one's may not be real.", "No state is clearly lower than this one, of those found from seven collinear starts. The list's distances and energies, per P, are from rougher runs with fewer k-points, on the structure to which parallel spins first relaxed. With the two compared states relaxed and with the full k-points, the best other state lies 3.0 meV per P higher. One rougher run, whose opposed spins are slight within the atomic spheres, ended 0.9 meV per P below parallel spins, and isn't counted among the other states."]}}